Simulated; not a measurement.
{"formula": "Ca2FeOsO6", "space_group": "P2_1/c", "property": "surface energy and band edges", "of": {"face": "(0 1 0)", "termination": "half a plane of O, with half a plane of O at 0.50 Å, Ca at 1.32 Å, O at 1.46 Å, FeOs at 1.61 Å, O at 1.76 Å, Ca at 1.91 Å, 2 O at 2.74 Å, 2 O at 3.24 Å and Ca at 4.08 Å beneath it as cut"}, "method": {"name": "r²SCAN+U (U = 2.5 eV on Fe) on a slab", "program": "dft", "known_error": "Magnets with a gap are untested, and on ten faces of other crystals ionisation energies were on average 0.8 eV too low in r²SCAN and 0.4 eV off in HSE06, and up to 1.7 and 1.1 too low. No slab in those tests had a U."}, "notes": ["The slab was started in the crystal's magnetic order, and no other was tried at the face.", "The band edges are the crystal's own, and leave out the face's states in the gap.", "The moments are sizes, for each element's outermost atoms, however deep those lie. Each is within a sphere whose radius is about 0.4 of its atom's shortest bond, so a change in that bond at the face changes the value by that alone.", "The cut isn't flat, but goes round some atoms.", "The cut breaks 19.4 Ca–O (2.34 to 2.69 Å) and 9.7 Fe–O (2.02 to 2.03 Å) bonds per nm², for the two new faces together.", "With a U, the d or f electrons at a face may have several states, and no other was sought.", "The slab is bare and stoichiometric. A learned potential (PET-OMat) chose its cut and starting positions, from which r²SCAN+U relaxed it, with its middle held. A reconstruction may have been missed.", "The remaining notes are on the crystal's structure and ground state.", "With spin–orbit coupling a gap in r²SCAN+U is usually too narrow, so it needn't be nearer the real one than the gap without.", "The magnetic orders were compared without spin–orbit coupling, which is strong on Os, and can change which is lowest.", "r²SCAN+U can choose the wrong magnetic order, or give one to a crystal that really has none."], "caution": "The crystal's structure or ground state is in some doubt; see the notes after the results.", "structure": {"cell": {"a": 5.372, "b": 5.528, "c": 9.359, "beta": 125.01}, "sites": [["Ca", "4e", 0.2366, 0.0534, 0.7493], ["Fe", "2a", 0, 0, 0], ["Os", "2d", 0.5, 0, 0.5], ["O", "4e", 0.16, 0.2005, 0.4539], ["O", "4e", 0.2557, 0.7085, 0.4522], ["O", "4e", 0.3439, 0.0265, 0.2536]], "relaxed_in": "r²SCAN+U (U = 2.5 eV on Fe)", "starting_structure": "a calculated one from the Materials Project", "slab": {"atoms": 60, "thickness_A": 16.6, "surface_cell": {"a": 5.37, "b": 7.67, "gamma": 90.0}}}, "values": {"surface_energy_J_per_m2": 1.34, "ionisation_energy_eV": 5.14, "electron_affinity_eV": 4.1, "gap_at_face_eV": 0.61, "filled_surface_states_above_valence_top_eV": 0.11, "empty_surface_states_below_conduction_bottom_eV": 0.32, "tensile_surface_stress_averaged_over_directions_N_per_m": 0.2, "outer_atoms_move_out_from_slab_middle_A": {"O": -0.16}, "moment_within_spheres_of_topmost_atoms_μB": {"Fe": 3.18, "Os": 0.67}, "their_moment_within_spheres_in_the_crystal_μB": {"Fe": 3.93, "Os": 1.27}}, "ground_state": {"method": "r²SCAN+U", "program": "dft", "energy_above_hull_meV_per_atom": 0, "magnetic_order": "ferrimagnetic"}, "notes_on_the_results": {"notes": ["A thinner slab gives 1.32 J/m² at the end of its relaxation, but 1.41 in its final run, which may be in another state of its spins or orbitals.", "A calculation of the band edges in HSE06 failed, since the slab's spins changed in one of its runs.", "The values leave out spin–orbit coupling, which takes the crystal's gap from 1.04 to 0.88 eV, and can move both band edges.", "The remaining notes are on the crystal's structure and ground state.", "The crystal has moments on Os, which has no U, and in our tests on such compounds the gap in r²SCAN+U was typically a third of HSE06's."]}, "run_times": {"this_property": ["The learned potential PET-OMat, first guess at the structure, which DFT may not use (20 atoms): 13 s on 4 vCPUs (AMD EPYC).", "The learned potential PET-OMat, screening and relaxations of candidate slabs, 3 runs (at most 96 atoms): from 97 s (1 face) to 5.0 min (14 faces) on 16 vCPUs, summing to 8.4 min.", "r²SCAN+U relaxation in a fixed cell (40 atoms, 9 k-points, spin-polarised, cell with vacuum, 7 steps): 7 s on one H100 GPU.", "r²SCAN+U single point, 4 runs (spin-polarised): from 71 s (20 atoms, 168 k-points) to 4.5 min (40 atoms, 24 k-points, cell with vacuum) on 4 vCPUs, summing to 8.4 min.", "r²SCAN+U relaxation in a fixed cell, 5 runs (spin-polarised, cell with vacuum): from 42 s (40 atoms, 9 k-points, 7 steps) to 5.2 min (60 atoms, 12 k-points, 8 steps) on 16 vCPUs, summing to 15 min.", "r²SCAN+U single point, 10 runs (spin-polarised): from 16 s (20 atoms, 4×4×4 k-mesh) to 4.8 min (60 atoms, 24 k-points, cell with vacuum) on 16 vCPUs, summing to 22 min.", "r²SCAN+U single point with band energies, 3 runs (60 atoms, spin-polarised, cell with vacuum): from 3.0 min (36 k-points, bands at 38 k-points) to 7.5 min (24 k-points, bands at 22 k-points) on 16 vCPUs, summing to 16 min.", "r²SCAN+U single point with band energies (20 atoms, 36 k-points, bands at 1 k-point, spin-polarised): 22 s on 4 vCPUs (Intel Xeon).", "HSE06 single point with band energies (20 atoms, 36 k-points, bands at 7 k-points, spin-polarised): 62 s on 16 vCPUs (Intel Xeon).", "HSE06 single point, 3 runs (40 atoms, 9 k-points, spin-polarised, cell with vacuum): 3.4 to 5.4 min each on 16 vCPUs, summing to 13 min.", "Together these used 21 vCPU-hours and 7 s of an H100.", "These runs were for 3 cuts of its faces together."]}}